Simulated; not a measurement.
{"formula": "CaMg2MnS4", "space_group": "I4/mmm", "property": "relaxed structure and formation energy", "method": {"name": "r²SCAN", "program": "dft", "known_error": "On compounds other than oxides and halides in our tests, it missed measured formation enthalpies by 0.06 eV per atom and volumes by 1.6% on average. Its competing phases and elements may have used any of our builds. Put on one zero, their energies agreed within 0.13 meV per atom in nine of ten, but about one magnetic run in fifty ended in another state."}, "notes": ["A learned potential took the relaxation's first steps, and DFT finished it. No distortion of lower symmetry was looked for, except any that an order of spins or orbitals brings, so the crystal may be unstable against one.", "The hull is built from a list of measured and predicted phases of these elements, in the same method. Most of those were relaxed by a learned potential and then loosely by DFT, which in a few left the potential's cell as it was.", "In our tests the cohesive energies of 22 transition metals missed by 0.4 eV per atom on average, and a compound carries its elements' errors in proportion.", "A label such as S1 counts that element's sites, in the structure's order.", "Our list of phases has no other structure of this formula, so none was compared.", "Its gap is called direct or indirect in the zone of the magnetic cell, which is twice as large as the crystal's primitive cell and folds its bands.", "r²SCAN can choose the wrong magnetic order, or give one to a crystal that really has none."], "caution": "Some of these results are doubtful; see the notes after them.", "structure": {"cell": {"a": 5.374, "c": 10.542}, "sites": [["Ca", "2a", 0, 0, 0], ["Mg", "4d", 0, 0.5, 0.25], ["Mn", "2b", 0, 0, 0.5], ["S", "4c", 0, 0.5, 0], ["S", "4e", 0, 0, 0.2623]], "relaxed_in": "r²SCAN", "before_relaxation": {"source": "a calculated one from the Alexandria database", "space_group": "I4/mmm", "cell": {"a": 5.393, "c": 10.591}, "sites": [["Ca", "2a", 0, 0, 0], ["Mg", "4d", 0, 0.5, 0.25], ["Mn", "2b", 0, 0, 0.5], ["S", "4c", 0, 0.5, 0], ["S", "4e", 0, 0, 0.2626]]}}, "values": {"formation_energy_eV_per_atom": -1.672, "energy_above_hull_meV_per_atom": 61, "cohesive_energy_eV_per_atom": 4.24, "band_gap_eV": 2.35, "gap_is_direct": false, "least_direct_gap_eV": 2.76, "density_g_per_cm3": 2.97, "volume_Å3_per_atom": 19.03, "magnetic_order": "antiferromagnetic", "kind_of_order_is_decided_in_this_method": true, "net_moment_μB_per_formula_unit": 0.0, "dimensions_of_bonding": 3, "is_polar": false, "nearest_neighbours_Å": {"Mn–S": 2.51, "Mg–S": 2.64, "Ca–S": 2.69}, "neighbours": {"Ca": "6 S (4 at 2.69 and 2 at 2.76 Å) [CaS₆ octahedron]", "Mg": "6 S (2 at 2.64 and 4 at 2.69 Å) [MgS₆ octahedron]", "Mn": "6 S (2 at 2.51 and 4 at 2.69 Å) [MnS₆ octahedron]", "S1": "2 Mg at 2.64 Å, 2 Ca at 2.69 Å and 2 Mn at 2.69 Å", "S2": "1 Mn at 2.51 Å, 4 Mg at 2.69 Å and 1 Ca at 2.76 Å"}, "shortest_distances_of_other_pairs_Å": {"Ca–Mg": 3.76, "Mg–Mn": 3.76, "Ca–Mn": 3.8, "Mg–Mg": 3.8}, "lowest_mixture_of_other_formulas": [{"formula": "MgS", "space_group": "Fm-3m", "share_of_atoms": 0.5, "formation_energy_eV_per_atom": -1.677, "structure_is_from": "the Materials Project"}, {"formula": "CaS", "space_group": "Fm-3m", "share_of_atoms": 0.25, "formation_energy_eV_per_atom": -2.461, "structure_is_from": "the Materials Project"}, {"formula": "MnS", "space_group": "F-43m", "share_of_atoms": 0.25, "formation_energy_eV_per_atom": -1.12, "structure_is_from": "the Materials Project"}], "energy_above_that_mixture_meV_per_atom": 61}, "notes_on_the_results": {"notes": ["Through its 6 S, Ca shares edges with 8 Mg and 4 Mn, and corners with 4 Ca (Ca–S–Ca 180°) and 2 Mn. Through its 6 S, Mg shares edges with 4 Ca, 4 Mg and 4 Mn, and corners with 6 Mg (Mg–S–Mg 174 to 180°). Through its 6 S, Mn shares edges with 4 Ca and 8 Mg, and corners with 2 Ca and 4 Mn (Mn–S–Mn 180°).", "The formation energy is relative to fcc Ca, hcp Mg, antiferromagnetic δ-Mn (lower in r²SCAN than its usual form) and orthorhombic S₈.", "The MnS in the mixture lies 45 meV per atom below its usual form, which is in space group Fm-3m (COD 9008675).", "Without a U, the gap in r²SCAN of a compound with moments on an open d shell can be several times too narrow."]}, "run_times": {"relaxation_and_ground_state": ["The learned potential PET-OMat, first guess at the structure, which DFT may not use (8 atoms): 12 s on 4 vCPUs (AMD EPYC).", "r²SCAN single point, 8 runs (spin-polarised): from 6 s (8 atoms, 75 k-points, light settings) to 12 s (16 atoms, 54 k-points, light settings) on 4 vCPUs (AMD EPYC), summing to 69 s.", "r²SCAN single point, 2 runs (16 atoms, spin-polarised): 8 s (64 k-points, light settings) and 11 s (128 k-points) on 16 vCPUs (AMD EPYC).", "r²SCAN relaxation (8 atoms, 75 k-points, spin-polarised, 5 steps): 12 s on 4 vCPUs (AMD EPYC).", "r²SCAN relaxation (16 atoms, 36 k-points, spin-polarised, 4 steps): 8 s on 16 vCPUs (AMD EPYC).", "r²SCAN single point with band energies, 4 runs (16 atoms, 128 k-points, spin-polarised): from 12 s (bands at 15 k-points) to 23 s (bands at 53 k-points) on 16 vCPUs (AMD EPYC), summing to 68 s.", "Together these used 32 vCPU-minutes."]}}